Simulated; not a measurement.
{"formula": "FeNi4Al5", "space_group": "P4/mmm", "property": "Bader charges", "method": {"name": "r²SCAN, with Bader's analysis of the density", "program": "our DFT code", "known_error": "In our tests on over 100 crystals, our DFT code's and VASP's mean charges of an element differed by 0.01 e in the median, and by about 0.3 e at most, in perchlorates, where our DFT code's match a calculation with all the electrons."}, "notes": ["Sites are numbered by element in the order of the structure's list, and are given only where an element's atoms differ by 0.05 e or more.", "A Bader charge is not an oxidation state: in a salt it's usually smaller, and in an alloy it also counts how the atoms share the space.", "Our own script averages the atoms' charges, and gives any maximum of the density on a bond between two like atoms of a non-metal or metalloid to those atoms.", "Electrons between the atoms, as in an electride, count as an atom's unless the density has a maximum there.", "The remaining notes are on the crystal's structure and ground state.", "r²SCAN puts the magnetic metals Cr, Fe and Co too low in energy beside many of their compounds, so one that has been made can seem unstable, most of all where that element is among its competing phases.", "r²SCAN can give a metal moments that are too large, or that the real one lacks, and can choose the wrong order."], "caution": "The crystal's structure or ground state is in some doubt; see the notes after the results.", "structure": {"cell": {"a": 2.851, "c": 14.664}, "sites": [["Fe", "1a", 0, 0, 0], ["Ni", "2g", 0, 0, 0.2053], ["Ni", "2g", 0, 0, 0.4015], ["Al", "1d", 0.5, 0.5, 0.5], ["Al", "2h", 0.5, 0.5, 0.1067], ["Al", "2h", 0.5, 0.5, 0.3038]], "relaxed_in": "r²SCAN", "starting_structure": "a calculated one from the Alexandria database"}, "values": {"mean_charges_e": {"Fe": -1.36, "Ni": -1.9, "Al": 1.79}, "charges_of_unlike_sites_e": {"Al1": 1.88, "Al2": 1.64, "Al3": 1.89}, "mean_basin_volumes_Å3": {"Fe": 17.4, "Ni": 17.8, "Al": 6.1}}, "ground_state": {"method": "r²SCAN", "program": "our DFT code", "energy_above_hull_meV_per_atom": 23, "magnetic_order": "antiferromagnetic"}, "notes_on_the_results": {"notes": ["The remaining notes are on the crystal's structure and ground state.", "In its magnetic order, a distortion strains the crystal by up to 1.4%, which is averaged out in the structure that is given."]}, "run_times": {"this_property": ["Our DFT code, r²SCAN single point with Bader charges (20 atoms, 360 k-points, spin-polarised): 62 s on 16 vCPUs (AMD EPYC)."]}}